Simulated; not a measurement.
{"formula": "GdNpRu2", "space_group": "P4/mmm", "property": "optical response and colour of a metal", "method": {"name": "r²SCAN", "program": "dft", "known_error": "In our tests on 21 metals, its reflectance near 633 nm missed the measured one by 4 percentage points in the median, but by 19 to 28 in copper, TiN and AuAl₂, and in an earlier test by 38 in VN."}, "notes": ["The spectrum is that of independent particles, without local fields or spin–orbit coupling. The free electrons' damping isn't calculated, but taken as 0.1 eV. The transitions between bands are smeared by 0.1 eV, and their lifetimes, which would smooth peaks and dips, are left out.", "A reflectance is a flat surface's at normal incidence, and the colour is that of its mirror reflection in daylight. They and ε are means over polarisations. The film is free-standing and has that mean ε, and the sunlight is AM1.5G. The sphere is far smaller than the wavelength, and a value for a range is a mean over photon energy.", "These are the figures of the magnetic order that is given, and can change much with that order. The plasma energy and colour can be far off if the moments are false. Correlation, which makes the electrons of a narrow f band heavier, is left out, so the real plasma energies are probably lower. r²SCAN misplaces the f levels of Gd and Np, so the transitions from or to them are unreliable.", "The lowest plasmon is taken as the first energy at which ε₁ rises through zero with an ε₂ under 2, or under 5 if that zero is sharp. The strongest peak of energy loss can lie far higher. Over 8 eV ε₁ often grazes zero, so the plasmon can be many eV wide, and another zero could have counted. Its energy hasn't been tested against measurement.", "The remaining notes are on the crystal's structure and ground state.", "A partly filled 5f shell has several states in r²SCAN, and a calculation can end in one that is up to 0.1 eV per atom above the lowest, with another gap and another ranking of the magnetic orders. In our tests, r²SCAN's volumes for metals with moments on uranium, plutonium or americium ran from 6% too small to 15% too large.", "The ground state's moments on neptunium are the spins alone, without the orbital moments that spin–orbit coupling brings. The real moments on neptunium, and their order, may be quite different, and in many such metals they vanish.", "DFT can miss strong correlation in the 5f bands of neptunium, so the real states at the Fermi level may be quite different.", "r²SCAN can give a metal moments that are too large, or that the real one lacks, and can choose the wrong order."], "caution": "The crystal's structure or ground state is in some doubt; see the notes after the results.", "structure": {"cell": {"a": 3.367, "c": 6.959}, "sites": [["Gd", "1a", 0, 0, 0], ["Np", "1b", 0, 0, 0.5], ["Ru", "2h", 0.5, 0.5, 0.2777]], "relaxed_in": "r²SCAN", "starting_structure": "a calculated one from the Open Quantum Materials Database"}, "values": {"unscreened_plasma_energy_of_free_electrons_eV": 4.76, "least_unscreened_plasma_energy_over_polarisations_eV": 4.3, "polarisation_of_plasmon_and_onset": "across c", "lowest_plasmon_eV": 12.1, "interband_onset_eV": null, "reflectance_percent": {"450 nm": 54, "550 nm": 54, "633 nm": 60, "650 nm": 60}, "permittivity_at_633_nm": {"ε1": -3.4, "ε2": 25}, "interband_ε2": {"0.5 eV": 86, "0.75 eV": 58, "1 eV": 33, "1.25 eV": 28, "1.5 eV": 28, "2 eV": 23, "3 eV": 21, "5 eV": 12}, "plasmonic_quality_−ε1/ε2_at_633_nm": 0.14, "colour_CIELAB": {"L*": 79, "a*": 4, "b*": 1, "C*": 4}, "sunlight_absorbed_by_an_opaque_piece_percent": 39, "daylight_through_a_10_nm_film_percent": 21, "width_of_hyperbolic_range_eV": 0.0, "absorption_of_a_small_sphere_in_water_um2_per_um3": {"400 to 700 nm": 12, "700 to 1350 nm": 4.7}, "mean_interband_ε2_from_800_to_2500_nm": 43}, "ground_state": {"method": "r²SCAN", "program": "dft", "energy_above_hull_meV_per_atom": 73, "magnetic_order": "ferrimagnetic"}, "notes_on_the_results": {"notes": ["The free electrons' plasma energy is 4.76 eV (5.0 across c and 4.3 along c). The plasmon is given for light polarised across c, where the crystal conducts best. That polarisation's ε₁ first rises through zero at 2.34 eV, but with an ε₂ of 19 that is too damped to count as a plasmon. The lowest zero that is sharp, or has little loss, is the plasmon at 12.10 eV.", "For light polarised across c, the ε₂ of the transitions between bands is already over 1 at 0.3 eV, the lowest energy that is looked at, so no onset is given. A clear window, in which it stays under 1 just above the plasmon, is looked for only where the plasmon lies under 5 eV.", "At 633 nm, by axis, ε is −6.0 + 25i across c and 2.0 + 25i along c. Depending on the polarisation, it reflects 62% across c and 56% along c, a contrast of 6 points.", "The absorption of a small sphere of it in water has no strong, clear peak between 0.5 and 5 eV, but rises to 45 μm² per μm³ by 5 eV. The sphere's plasmon needs ε₁ near −3.5 and a small ε₂.", "From 1.35 eV to 2.34 eV, ε₁ is negative for one polarisation and positive for another. But to count as hyperbolic it has to be larger in size than ε₂ in both, and no such range is 0.05 eV wide. Within that stretch it comes nearest at 1.84 eV, where ε is −5.1 + 29i across c and 4.8 + 27i along c.", "The remaining notes are on the crystal's structure and ground state.", "Learned potentials relaxed some other structures of this formula and put them higher, and DFT didn't calculate them, so one may still be lower."]}, "run_times": {"this_property": ["r²SCAN single point with independent-particle optics (4 atoms, 2,700 k-points, 58 empty bands, k·p interpolation between the k-points, spin-polarised): 32 min on 4 vCPUs (Intel Xeon)."]}}